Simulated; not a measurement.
{"formula": "Cu2MgSiTe4", "space_group": "I-42m", "property": "point defect", "of": {"defect": "Mg on Cu's site"}, "method": {"name": "HSE06 supercell at one k-point, with the atoms held where r²SCAN+rVV10 left them after a search in PBEsol, and corrected for its size", "program": "VASP 6.6.1, with our DFT code for the band gap and the permittivities, and pydefect 0.10.1 for the correction", "known_error": "This sort of defect wasn't checked systematically, but donors' levels deeper than 0.1 eV were 0.3 eV from measured ones on average, and anion vacancies' 0.5 eV."}, "notes": ["Charges from +1 to −1 were calculated, in a supercell of 48 atoms whose images lie 11.3 Å apart. There, at one mean-value k-point, away from Γ, VASP relaxed eight defect structures with PBEsol, and then, with r²SCAN+rVV10, the best at each charge that the defect held. A relaxation stops, often at its first step in the second functional, once it is predicted to gain under 4 meV more in the first or 8 meV in the second, and that gain is counted. One that runs out of steps may have up to 50 meV left. The size correction (after Kumagai and Oba) uses a static permittivity of 10.5 to 11.1 by axis.", "Only the nearest neighbours are listed, so longer bonds may be left out.", "The remaining notes are on the crystal's structure and ground state.", "r²SCAN+rVV10 puts Cu's and Ag's filled d levels too high, so such a compound's gap is typically 0.6 to 1.1 eV too narrow, and can close.", "With spin–orbit coupling a gap in r²SCAN+rVV10 is usually too narrow, so it needn't be nearer the real one than the gap without."], "caution": "Some of these results are doubtful; see the notes after them.", "values": {"host_band_gap_eV": 1.56, "stable_charges": [1, 0], "further_charges_may_be_stable": true, "transition_levels": [{"charges": "+1/0", "above_valence_band_eV": null, "below_conduction_band_eV": null}]}, "structure": {"cell": {"a": 6.11, "c": 11.741}, "sites": [["Cu", "4d", 0, 0.5, 0.25], ["Mg", "2a", 0, 0, 0], ["Si", "2b", 0, 0, 0.5], ["Te", "8i", 0.232, 0.232, 0.3667]], "relaxed_in": "r²SCAN+rVV10", "starting_structure": "a calculated one, made by putting other elements into a structure from the Materials Project or the Crystallography Open Database and relaxing it with the learned potential PET-OMat"}, "ground_state": {"method": "r²SCAN+rVV10", "program": "our DFT code", "energy_above_hull_meV_per_atom": 25, "magnetic_order": "none"}, "notes_on_the_results": {"notes": ["VASP then ran HSE06 on four of the defect's structures and on the perfect cell, with the atoms held. Those are the states that were stable in r²SCAN or might become so, and the hybrid hasn't tested any other charge. The valence-band top is the perfect cell's highest level, moved by r²SCAN's step from its k-point to the true top, and the gap of 1.6 eV is HSE06's by our DFT code. These values leave out spin–orbit coupling, which narrows the ground state's gap by 0.15 eV.", "As the Fermi level rises through the gap, the defect's charge goes from +1 to 0. (+1/0) isn't settled: at a charge of 0, the search for a trapped electron found only one that has at most a quarter of its orbital on any one atom, and whose depth this method can't give. It isn't known whether the defect can turn negative.", "Counting from the valence-band top, the study from r²SCAN+rVV10's energies, in the same gap, has (+1/0) not settled.", "At a charge of +1, it has 4 Te at 2.74 Å, where Cu had 4 Te at 2.56 Å.", "At a charge of −1 the extra electrons spread widely from each of the search's usual starting structures that settled in PBEsol, whose conduction band lies too low. So three distorted starting structures were relaxed again at a k-point where that band lies 0.23 eV higher. None gave a settled structure with those electrons localised in the gap. A DX centre isn't ruled out.", "These further numbers aren't settled. By HSE06's own states, at +1, 0 and −1, (+1/0) lies 0.06 eV inside the conduction band. The energy of an electron in a wide orbital depends on the cell. At its one k-point, the perfect crystal's lowest empty level lies 0.34 eV above the conduction-band bottom, and the electron gains up to 0.10 eV by exchange with itself."]}, "run_times": {"this_property": ["Our DFT code, r²SCAN single point, 2 runs (8 atoms): 13 s (75 k-points) and 15 s (200 k-points) on 4 vCPUs (Intel Xeon).", "Our DFT code, r²SCAN single point with band energies, 3 runs (8 atoms): from 6 s (75 k-points, bands at 14 k-points) to 10 s (75 k-points, bands at 49 k-points) on 4 vCPUs, summing to 24 s.", "Our DFT code, HSE06 single point with band energies (8 atoms, 75 k-points, bands at 4 k-points): 74 s on 16 vCPUs (AMD EPYC).", "Our DFT code, r²SCAN DFPT Γ-point phonons, permittivity and Born charges with their ground state (8 atoms, 5×5×5 k-mesh, further k-points of its own for the field's response): 60 s on 16 vCPUs (AMD EPYC).", "pydefect, finite-size charge corrections, 13 runs: 1 to 2 s each on 4 vCPUs (AMD EPYC), summing to 25 s.", "Its runs, timed or not, include those on the perfect crystal, and the semilocal search for the defect's structures."]}}